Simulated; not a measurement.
{"formula": "LiPbGdSe3", "space_group": "C2/m", "property": "Mössbauer parameters", "of": {"nucleus": "155Gd"}, "method": {"name": "r²SCAN+rVV10", "program": "dft", "known_error": "In our tests its isomer shifts missed 17 measured ones by 0.02 mm/s on average, of a range of 0.7."}, "notes": ["The parameters are for atoms at rest. Velocities are for the γ ray of 86.5 keV. The coupling is eQVzz, for the ground level's tabulated quadrupole moment Q of +1270 mb (Stone, IAEA, INDC(NDS)-0833, 2021).", "The isomer shift is against a source in SmPd₃, from the density at the nucleus by a straight line that is fitted to the measured shifts of 17 sites. Thirteen of those sites are in closely related silicides, and none is in an oxide. In our tests on three metals, Vzz was 0.4 to 1.6 times the measured one.", "Spin–orbit coupling is left out, which can move the gradients at and beside Pb and Gd. In our tests it moved some heavy elements' by next to nothing, and Bi's in Bi₂Se₃ by over half.", "The gradients are those of the magnetic state, whose order, uneven filling of the orbitals or slight distortion can give a site a gradient or an asymmetry that the structure's symmetry forbids.", "The remaining notes are on the crystal's structure and ground state.", "Without spin–orbit coupling, the gap in r²SCAN+rVV10 of a compound of Pb, Bi or Po can be far wider than the real one, as it is in PbTe and Bi₂Te₃.", "With spin–orbit coupling a gap in r²SCAN+rVV10 is usually too narrow, so it needn't be nearer the real one than the gap without.", "r²SCAN+rVV10 can choose the wrong magnetic order, or give one to a crystal that really has none."], "caution": "The crystal's structure or ground state is in some doubt; see the notes after the results.", "structure": {"cell": {"a": 17.71, "b": 4.093, "c": 8.638, "beta": 104.02}, "sites": [["Li", "4i", -0.0005, 0, 0.6968], ["Pb", "4i", 0.3675, 0, 0.937], ["Gd", "4i", 0.3342, 0, 0.4096], ["Se", "2a", 0, 0, 0], ["Se", "2d", 0, 0.5, 0.5], ["Se", "4i", 0.1666, 0, 0.3553], ["Se", "4i", 0.1754, 0, 0.8232]], "relaxed_in": "r²SCAN+rVV10", "starting_structure": "a calculated one from the Open Quantum Materials Database"}, "values": {"sites": {"Gd": {"isomer_shift_mm_per_s": 0.51, "quadrupole_coupling_mm_per_s": 0.49, "Vzz_1e21_V_per_m2": 1.11, "asymmetry": 0.31, "Vzz_axis": "at 48° to its shortest bond (to Se)"}}}, "ground_state": {"method": "r²SCAN+rVV10", "program": "dft", "energy_above_hull_meV_per_atom": 41, "magnetic_order": "antiferromagnetic"}, "notes_on_the_results": {"notes": ["No hyperfine field is given, since in our tests at Eu and Gd its contact part was 3 to 8 times the whole measured field.", "The remaining notes are on the crystal's structure and ground state.", "The ground state's band edges weren't searched for again with spin–orbit coupling, so its gap with that may be too wide."]}, "run_times": {"this_property": ["r²SCAN+rVV10 single point with electric field gradients (24 atoms, 80 k-points, spin-polarised): 83 s on 16 vCPUs (Intel Xeon)."]}}